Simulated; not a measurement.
{"formula": "MgHgCd2S4", "space_group": "I-42m", "property": "point defect", "of": {"defect": "F on S's site"}, "method": {"name": "HSE06 supercell at one k-point, with the atoms held where r²SCAN+rVV10 left them after a search in PBEsol, and corrected for its size", "program": "VASP 6.6.1, with our DFT code for the band gap and the permittivities, and pydefect 0.10.1 for the correction", "known_error": "Twenty donors' levels were 0.13 eV from measured ones on average, but the eight deeper than 0.1 eV were 0.3 off and the worst 1.2."}, "notes": ["Charges from +1 to −1 were calculated, in a supercell of 48 atoms whose images lie 10.9 Å apart. There, at one mean-value k-point, away from Γ, VASP relaxed ten defect structures with PBEsol, and then, with r²SCAN+rVV10, the best at each charge that the defect held. A relaxation stops, often at its first step in the second functional, once it is predicted to gain under 4 meV more in the first or 8 meV in the second, and that gain is counted. One that runs out of steps may have up to 50 meV left. The size correction (after Kumagai and Oba) uses a static permittivity of 9.7 to 10.7 by axis.", "VASP then ran HSE06 on four of the defect's structures and on the perfect cell, with the atoms held. Those are the states that were stable in r²SCAN or might become so, and the hybrid hasn't tested any other charge. The valence-band top is the perfect cell's highest level, moved by r²SCAN's step from its k-point to the true top, and the gap of 2.2 eV is HSE06's by our DFT code. These values leave out spin–orbit coupling, which hardly changes the ground state's gap.", "Only the nearest neighbours are listed, so longer bonds may be left out.", "The remaining notes are on the crystal's structure and ground state.", "The gap in r²SCAN+rVV10 is typically 20 to 30% too narrow, by our tests."], "caution": "Some of these results are doubtful; see the notes after them.", "structure": {"cell": {"a": 5.8, "c": 11.644}, "sites": [["Mg", "2a", 0, 0, 0], ["Hg", "2b", 0, 0, 0.5], ["Cd", "4d", 0, 0.5, 0.25], ["S", "8i", 0.2409, 0.2409, 0.1227]], "relaxed_in": "r²SCAN+rVV10", "starting_structure": "a calculated one from the Alexandria database"}, "values": {"host_band_gap_eV": 2.21, "stable_charges": null, "transition_levels": [{"charges": "+1/-1", "above_valence_band_eV": null, "below_conduction_band_eV": null}]}, "ground_state": {"method": "r²SCAN+rVV10", "program": "our DFT code", "energy_above_hull_meV_per_atom": 29, "magnetic_order": "none"}, "notes_on_the_results": {"notes": ["As the Fermi level rises through the gap, the defect's charge seems to go from +1 to −1. (+1/−1) isn't settled: at a charge of 0, the study in r²SCAN, with self-interaction taken out, traps its electron, and the hybrid binds it less than that study does, and by under 0.6 eV if at all, on a structure from that study. Whatever that state's energy, the charges +1 and −1 cross 1.98 eV above the valence-band top and 0.23 eV below the conduction-band bottom, so the donor level is at least that deep. The charge of −1 may not be stable at all, since the state at a charge of 0 may lie lower.", "Counting from the valence-band top, the study from r²SCAN+rVV10's energies, in the same gap, has (+1/−1) at 1.72 eV.", "At a charge of +1, it has 1 Mg at 1.90 Å and 2 Cd at 2.56 to 2.60 Å, where S had 1 Mg at 2.44 Å, 2 Cd at 2.53 Å and 1 Hg at 2.56 Å (of which 1 Hg is now 3.54 Å away), and lies 0.4 Å off the site. At a charge of −1, it has 1 Mg at 1.87 Å and 2 Cd at 2.44 Å, where S had 1 Mg at 2.44 Å, 2 Cd at 2.53 Å and 1 Hg at 2.56 Å (of which 1 Hg is now 2.99 Å away), and lies 1.2 Å off the site, and one Hg atom has moved 0.9 Å towards the defect's site.", "These further numbers aren't settled. A state at a charge of 0 isn't counted, since a carrier is bound less than in r²SCAN with its self-interaction taken out. If it is counted, then by HSE06's own states, at +1, 0 and −1, (+1/0) lies 0.14 eV inside the conduction band."]}, "run_times": {"this_property": ["Our DFT code, r²SCAN single point, 2 runs (8 atoms): 6 s (75 k-points) and 14 s (200 k-points) on 4 vCPUs (Intel Xeon 6975P-C).", "Our DFT code, r²SCAN single point with band energies, 3 runs (8 atoms): from 8 s (75 k-points, bands at 3 k-points) to 12 s (75 k-points, bands at 49 k-points) on 4 vCPUs, summing to 30 s.", "Our DFT code, HSE06 single point (8 atoms, 75 k-points): 26 s on 16 vCPUs (AMD EPYC).", "Our DFT code, r²SCAN DFPT Γ-point phonons, permittivity and Born charges with their ground state (8 atoms, 75 k-points, further k-points of its own for the field's response): 33 s on 16 vCPUs (AMD EPYC).", "pydefect, finite-size charge corrections, 14 runs: 2 to 4 s each on 4 vCPUs (AMD EPYC), summing to 36 s.", "Its runs, timed or not, include those on the perfect crystal, and the semilocal search for the defect's structures."]}}